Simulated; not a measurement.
{"formula": "NaLiSc2F8", "space_group": "Cmmm", "property": "spin–orbit splittings at the band edges", "method": {"name": "r²SCAN with spin–orbit coupling", "program": "dft", "known_error": "In our tests on 11 semiconductors with no atom heavier than tellurium, r²SCAN's split-off energies were typically 5% under the measured ones (in Carrier and Wei, arXiv:cond-mat/0403409), while its gaps are usually too narrow, and its spin splittings have had only one test against measurement (Sakano et al., arXiv:1205.3005)."}, "notes": ["The bands, and so the gap, were made self-consistent with spin–orbit coupling, with no atom moved.", "The crystal has an inversion, which with time reversal keeps every level twofold, so no band's spins are split.", "The remaining notes are on the crystal's structure and ground state.", "The gap of a halide in r²SCAN is typically 25 to 35% too narrow, by our tests."], "values": {"r²SCAN_gap_without_the_coupling_eV": 6.7, "r²SCAN_gap_with_the_coupling_eV": 6.7, "valence_top_at": "Γ", "conduction_bottom_at": "Γ", "valence_spin_splitting_meV": 0, "valence_spin_splitting_coefficient_α_eV_Å": 0, "conduction_spin_splitting_meV": 0, "conduction_spin_splitting_coefficient_α_eV_Å": 0}, "structure": {"cell": {"a": 6.7, "b": 6.972, "c": 6.478}, "sites": [["Na", "2a", 0, 0, 0], ["Li", "2d", 0, 0, 0.5], ["Sc", "4l", 0, 0.5, 0.2551], ["F", "4i", 0, 0.3206, 0], ["F", "4j", 0, 0.3115, 0.5], ["F", "8o", 0.2071, 0, 0.2693]], "relaxed_in": "r²SCAN", "starting_structure": "a calculated one from the Alexandria database"}, "ground_state": {"method": "r²SCAN", "program": "dft", "energy_above_hull_meV_per_atom": 49, "magnetic_order": "none"}, "notes_on_the_results": {"notes": ["Without the coupling, neither edge is a threefold level that lies clear of the other bands, so no split-off energy is given."]}, "run_times": {"this_property": ["r²SCAN+SOC single point with band energies (12 atoms, 72 k-points, with a search for the band edges over many further k-points): 11 s on 16 vCPUs (Intel Xeon)."]}}